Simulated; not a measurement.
{"material": "GaN with Lu on 16.7% of the cation sites, as a (0001) film at -2% biaxial strain", "series": ["GaN with 8 X on cation sites, in a cell of 48 formula units, as a film at -2% strain: the element X changes", "GaN with n Lu on cation sites, in a cell of 48 formula units, as a film at -2% strain: the number n changes", "GaN with 8 Lu on cation sites, in a cell of 48 formula units, as a film: the strain changes"], "method": "Plane-wave PAW DFT in our DFT code, with static nuclei, in a neutral periodic cell of 48 formula units, Ga40Lu8N48. Structures were searched with the learned potential PET-MAD, which also proposed the steps, and relaxed on r²SCAN+rVV10's forces at the k-point (¼, ¼, ¼). Values in r²SCAN, PBEsol and LDA are each relaxed again in that functional, on its own lattice, and HSE06's are single points on the r²SCAN+rVV10 structures. Energies, gaps and charges are taken on four k-points that include Γ, after a search for lower electronic states, which also tries spin in the main method, and in the others if the gap is narrow. A gap is between the last filled and the first empty level there, a defect's included. The smooth cutoff is centred at 570 eV, or 510 eV in HSE06. The film is a bulk cell with no surfaces, whose plane is held at this strain from the same composition's stress-free wurtzite phase (positive is tensile). Its height is free. The cations are in one fixed quasi-random arrangement. Coordinations are Hoppe's effective ones, with their weighted bond lengths. The dopants' and vacancies' sites aren't searched again in the reversed state, so it can differ in energy. Uniform reversal is a climbing elastic band on which the columns of atoms along c are held in step. The atoms are otherwise free. A barrier is its top over the starting state. That top wasn't tested for a second unstable direction, so a lower way may lie beside it. The polarisation is half the charge that a reversal moves along c, by Berry phases. Those phases, and the images' and the reversed state's energies, are at (¼, ¼, ¼). The steepest slope is the field along c at which the band's own path would run downhill throughout. Nothing is relaxed in a field, so it only estimates the intrinsic coercive field. Real films switch by nuclei and moving walls, at lower fields. The free path holds no atoms, and its barrier depends on the cell's size. It was searched with PET-MAD, on which its way between the saddles rests. The other methods have only the saddle that is highest in the main one.", "known_errors": ["The checks against measurements give mean differences, for r²SCAN+rVV10 unless another method is named. Our marks were set beforehand. A value's is in brackets, and changes between compositions or stresses have to be within 50% of their size, with 80% going the right way.", "The polarisation, against the remanent one of AlScN, AlBN, AlYN, AlGdN, GaScN and ZnMgO films: 7% off on 15 values (mark 10%); the changes are 37% off; 6 of 6 go the right way. This met our marks.", "The steepest slope of a uniform reversal's energy against its polarisation, in stress-free cells, against alloy films' coercive fields: 4.0 times as large on 9 values (mark 50%). This missed our marks. In clamped AlScN it's 6 times. Films switch by nuclei and moving walls.", "That slope's relative changes, against those of coercive fields: the changes are 39% off; 12 of 14 go the right way. This met our marks.", "Barriers have no measured values. Other dopants weren't checked, nor the effects of vacancies.", "VASP's r²SCAN+rVV10 differs by 1% on 6 barriers (of 228 meV per formula unit on average).", "In undoped crystals, on 24 barriers (of 409 meV per formula unit on average), the differences from the RPA are 3% for r²SCAN+rVV10, 4% for r²SCAN, 8% for PBEsol, 4% for LDA and 2% for HSE06.", "The free path is searched twice, the second time harder, and the lower sound one is kept. ", "Our DFT code warns that the Berry phases' mesh is coarse, but 2×2×4 k-points changed 7 polarisations by 0.2% at most.", "Another quasi-random arrangement of the dopants changed 12 uniform barriers by 4% on average, and 19 meV per formula unit at most."], "starting_state": {"r²SCAN+rVV10": {"a_A": 3.2, "c_A": 5.31, "c_over_a": 1.659, "mean_u": 0.3742, "least_and_most_buckling_of_a_column_A": [0.45, 0.74], "volume_per_cation_site_A3": 23.54, "by_element": {"Ga": {"coordination": 4.0, "bond_A": 1.94, "bader_charge_e": 1.65}, "Lu": {"coordination": 4.0, "bond_A": 2.137, "bader_charge_e": 1.94}, "N": {"coordination": 3.8, "bond_A": 1.958, "bader_charge_e": -1.7}}, "mean_stress_in_the_plane_GPa": -7.4}, "gap_eV": {"r²SCAN+rVV10": 2.57, "HSE06": 3.43}}, "uniform_reversal": {"by the layered hexagonal structure": {"motion": "Each buckled layer flattens, and buckles the other way.", "barrier_meV_per_formula_unit": {"r²SCAN+rVV10": 554.5, "r²SCAN": 528.4, "PBEsol": 523.6, "LDA": 554.4, "HSE06": 542.1}, "polarisation_uC_per_cm2": {"r²SCAN+rVV10": 132.3, "r²SCAN": 131.5, "PBEsol": 132.1, "LDA": 134.9}, "steepest_slope_as_a_field_there_and_back_MV_per_cm": {"r²SCAN+rVV10": [46.2, 45.3], "r²SCAN": [47.3, 46.0], "PBEsol": [44.2, 42.8], "LDA": [47.1, 46.0]}, "reversed_state's_energy_meV_per_formula_unit": {"r²SCAN+rVV10": 2.3, "r²SCAN": 2.2, "PBEsol": 2.0, "LDA": 2.2}, "r²SCAN+rVV10": {"anions'_mean_travel_against_the_cations_A": 1.335, "effective_charge_of_an_anion_over_that_travel_e": -2.91, "images": {"charge_switched_uC_per_cm2": [0.0, 1.3, 8.5, 29.8, 60.0, 94.4, 130.9, 171.2, 207.0, 236.4, 256.7, 263.5, 264.6], "energy_meV_per_formula_unit": [0.0, 6.2, 46.3, 182.3, 369.9, 508.5, 554.9, 500.4, 348.3, 166.6, 41.5, 7.4, 2.3], "largest_force_left_eV_per_A": 0.04}}, "top": {"r²SCAN+rVV10": {"a_A": 3.2, "c_A": 5.524, "c_over_a": 1.726, "mean_u": 0.4972, "least_and_most_buckling_of_a_column_A": [0.01, 0.02], "volume_per_cation_site_A3": 24.49, "by_element": {"Ga": {"coordination": 3.1, "bond_A": 1.842, "bader_charge_e": 1.65}, "Lu": {"coordination": 4.2, "bond_A": 2.14, "bader_charge_e": 1.97}, "N": {"coordination": 3.0, "bond_A": 1.863, "bader_charge_e": -1.7}}, "mean_stress_in_the_plane_GPa": -19.4}, "gap_eV": {"r²SCAN+rVV10": 2.13, "HSE06": 2.96}}}}, "lowest_free_path_found": {"search": "PET-MAD relaxed 10 paths, towards 1 reversed state. The one that was kept, by its r²SCAN+rVV10 top, began as the route by the layered hexagonal structure, taken by single columns. It has 19 high summits in PET-MAD, of which r²SCAN+rVV10 refined 1.", "barrier_meV_per_formula_unit": {"r²SCAN+rVV10": 107.1, "r²SCAN": 99.9, "PBEsol": 99.4, "LDA": 107.3, "HSE06": 96.0}, "r²SCAN+rVV10": {"barrier_eV_per_cell": 5.14, "barrier_over_the_lowest_uniform_one": 0.19, "columns_at_the_top": {"under a fifth of the way": 14, "on their way": 1, "over four fifths of the way": 9}}, "top": {"r²SCAN+rVV10": {"a_A": 3.2, "c_A": 5.435, "c_over_a": 1.699, "mean_u": 0.4727, "least_and_most_buckling_of_a_column_A": [-0.79, 0.77], "volume_per_cation_site_A3": 24.1, "by_element": {"Ga": {"coordination": 3.9, "bond_A": 1.933, "bader_charge_e": 1.65}, "Lu": {"coordination": 3.9, "bond_A": 2.134, "bader_charge_e": 1.95}, "N": {"coordination": 3.8, "bond_A": 1.95, "bader_charge_e": -1.7}}, "mean_stress_in_the_plane_GPa": -8.3}, "gap_eV": {"r²SCAN+rVV10": 2.35, "HSE06": 3.24}}}, "changes": {"from": "GaN with Lu on 16.7% of the cation sites, as a (0001) film at 0% biaxial strain", "the barrier to uniform reversal by the layered hexagonal structure, in meV per formula unit": {"r²SCAN+rVV10": 99.2, "r²SCAN": 77.9, "PBEsol": 92.3, "LDA": 101.8, "HSE06": 79.6, "methods_agree_on_the_sign": "yes"}, "the barrier on the lowest free path found, in meV per formula unit": {"r²SCAN+rVV10": 5.4, "r²SCAN": 3.6, "PBEsol": 4.2, "LDA": 5.6, "HSE06": 2.0, "methods_agree_on_the_sign": "too close to tell"}, "the polarisation that reverses by the layered hexagonal structure, in μC/cm²": {"r²SCAN+rVV10": 9.1, "r²SCAN": 8.7, "PBEsol": 8.9, "LDA": 9.3, "methods_agree_on_the_sign": "yes"}}, "r²SCAN+rVV10_structure_at_the_top_by_the_layered_hexagonal_structure": {"cell_A": [[9.6, 0.0, 0.0], [0.0, 11.085, 0.0], [0.0, 0.0, 11.049]], "fractional_positions": {"Ga": "0.0052 0.9993 0.9920; 0.1655 0.2457 0.9724; 0.0037 0.1652 0.2242; 0.1758 0.4102 0.2680; 0.9879 0.9997 0.4518; 0.1584 0.2423 0.4738; 0.9912 0.1725 0.7181; 0.1591 0.4118 0.6700; 0.0066 0.4978 0.9629; 0.1508 0.7556 0.9407; 0.0101 0.6766 0.2331; 0.1695 0.9217 0.2211; 0.9954 0.5020 0.4596; 0.1604 0.7567 0.4773; 0.9938 0.6717 0.6846; 0.1553 0.9274 0.7243; 0.3269 0.0020 0.9717; 0.4929 0.2506 0.9468; 0.3330 0.1687 0.2582; 0.5011 0.3972 0.2280; 0.5124 0.2461 0.5079; 0.3256 0.1611 0.6998; 0.3296 0.4869 0.9646; 0.4990 0.7472 0.9542; 0.4936 0.9250 0.2172; 0.5103 0.7519 0.4837; 0.5009 0.9213 0.7390; 0.8378 0.2550 0.9921; 0.6630 0.1592 0.1992; 0.6775 0.9999 0.4747; 0.8282 0.2484 0.4435; 0.6757 0.1651 0.7469; 0.8407 0.4234 0.7209; 0.6663 0.4992 0.9798; 0.8383 0.7388 0.9816; 0.8367 0.9148 0.2090; 0.6785 0.4983 0.4636; 0.8316 0.7528 0.4354; 0.6843 0.6763 0.7235; 0.8363 0.9183 0.7187", "Lu": "0.3386 0.9893 0.4822; 0.5137 0.4193 0.7227; 0.3130 0.6521 0.1719; 0.3463 0.5052 0.4726; 0.3267 0.6662 0.7462; 0.6700 0.9944 0.9692; 0.8437 0.4219 0.2091; 0.6484 0.6682 0.2162", "N": "0.0053 0.0025 0.2069; 0.1670 0.2480 0.2370; 0.9923 0.1637 0.4593; 0.1535 0.4084 0.4680; 0.9900 0.0103 0.7341; 0.1612 0.2482 0.7063; 0.9986 0.1664 0.9802; 0.1658 0.4101 0.9678; 0.0340 0.5152 0.2376; 0.1487 0.7689 0.1745; 0.9986 0.6686 0.4723; 0.1382 0.9164 0.4989; 0.9991 0.5034 0.6820; 0.1428 0.7618 0.7405; 0.9951 0.6582 0.9424; 0.1655 0.9228 0.9438; 0.3310 0.0016 0.2595; 0.5004 0.2360 0.2258; 0.3377 0.1812 0.4768; 0.5332 0.4106 0.5130; 0.3301 0.9947 0.6921; 0.4988 0.2292 0.7252; 0.3322 0.1661 0.9781; 0.4976 0.4184 0.9339; 0.3475 0.4837 0.2623; 0.4726 0.7694 0.1849; 0.3341 0.6958 0.4613; 0.5328 0.9086 0.5195; 0.3225 0.4956 0.6729; 0.5197 0.7520 0.7498; 0.3240 0.6570 0.9557; 0.4773 0.9118 0.9337; 0.6621 0.9943 0.1857; 0.8307 0.2344 0.2188; 0.6711 0.1620 0.4774; 0.8354 0.4152 0.4294; 0.6756 0.9991 0.7559; 0.8290 0.2598 0.7141; 0.6676 0.1847 0.9657; 0.8427 0.4210 0.9982; 0.6434 0.4856 0.1725; 0.8423 0.7494 0.2446; 0.6628 0.6607 0.4387; 0.8277 0.9201 0.4175; 0.6972 0.5191 0.7675; 0.8325 0.7619 0.6692; 0.6651 0.6700 0.9985; 0.8539 0.8996 0.0073"}}, "run_times": ["one route's r²SCAN+rVV10 relaxations and elastic bands in our DFT code, with starts and steps from PET-MAD (96 atoms): 2,105 s on 8 vCPUs (AMD EPYC).", "a search for paths with PET-MAD, and its r²SCAN+rVV10 saddles in our DFT code, 2 runs (96 atoms): 2,310 to 11,864 s each on 16 vCPUs (AMD EPYC, Intel Xeon).", "r²SCAN+rVV10 single points in our DFT code, with a search for lower electronic states and Bader charges (96 atoms): 1,029 s on 8 vCPUs (Intel Xeon).", "the phases, bands and saddle relaxed again in r²SCAN, in our DFT code, with steps from PET-MAD (96 atoms): 1,805 s on 8 vCPUs (Intel Xeon).", "r²SCAN single points in our DFT code, with a search for lower electronic states (96 atoms): 256 s on 8 vCPUs (Intel Xeon).", "the phases, bands and saddle relaxed again in PBEsol, in our DFT code, with steps from PET-MAD (96 atoms): 802 s on 8 vCPUs (AMD EPYC).", "PBEsol single points in our DFT code, with a search for lower electronic states (96 atoms): 112 s on 8 vCPUs (AMD EPYC).", "the phases, bands and saddle relaxed again in LDA, in our DFT code, with steps from PET-MAD (96 atoms): 1,442 s on 8 vCPUs (Intel Xeon).", "LDA single points in our DFT code, with a search for lower electronic states (96 atoms): 183 s on 8 vCPUs (Intel Xeon).", "HSE06 single points in our DFT code, with a search for lower electronic states (96 atoms): 35 s on one H100.", "r²SCAN+rVV10 single points in our DFT code, with a search for lower electronic states and Berry phases (96 atoms): 501 s on 8 vCPUs (Intel Xeon).", "r²SCAN single points in our DFT code, with a search for lower electronic states and Berry phases (96 atoms): 351 s on 8 vCPUs (Intel Xeon).", "PBEsol single points in our DFT code, with a search for lower electronic states and Berry phases (96 atoms): 215 s on 8 vCPUs (AMD EPYC).", "LDA single points in our DFT code, with a search for lower electronic states and Berry phases (96 atoms): 389 s on 8 vCPUs (Intel Xeon)."]}